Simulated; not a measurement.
{"material": "amorphous SiO₂/largely crystalline HfO₂ with an oxide layer of 50% Ba and 50% Ca", "family": "dipole layers between amorphous silica and largely crystalline hafnia", "design": {"dopant": "Ca", "codopant": "Ba", "share": 50}, "added_cations_1e14_per_cm2": {"Ba": 3.63, "Ca": 3.63}, "method": "Learned potentials made this structure. NEP89 quenched the two films, and PET-MAD relaxed them, and then, with every mass set to 25 u, melted the middle of the stack at 5000 K, held it at 3200 K for 4.5 ps, cooled it to 1400 K in 9 ps and then to 100 K, and relaxed it. r²SCAN at 500 eV (PAW, Γ point, dipole correction) then relaxed it for up to 12 steps, towards 0.12 eV/Å. Atoms tagged 0 stayed where the potentials put them, and those tagged 2 moved as one body. The undoped stacks' and crystalline oxides' values were calculated beforehand in the DFT code, with the same PAW files. A threshold shift is the vacuum step of a blank, which is the same stack with a layer of HfO₂, less this stack's.", "check_against_measurements": "This method missed its check: for six elements, differences between mean shifts were 0.32 V off, where 0.25 was allowed and predicting no change gives 0.44. That supports a large change's direction, and not its size. The other quantities are unchecked. No measured shift was compared for Ba. No measured shift was compared for Ca.", "limits": "There is no silicon channel, gate metal or fixed charge, and the layer was put at the interface by hand. The potentials have no explicit long-range electrostatics. PET-MAD's energies favour large dipoles more than r²SCAN's do, so it probably exaggerates differences between layers. The slab's free faces can set its gap. The melt's height is fixed by an assumed volume for each oxide, which the added thickness mostly repeats.", "note": "This is one small glass. Its step scatters from glass to glass by 0.6 to 1.2 V, depending on the layer, so only the mean of many is a prediction. A state's shares are as the DFT code divides it among the atoms, and another division would give other shares.", "zero_of_the_shifts": "The blank only adds HfO₂ to HfO₂, which should shift nothing, yet its vacuum step lies 0.26 ± 0.05 V from that of the stack with no layer, for an unknown cause. So the zero of these shifts is unsure by about that much, and those from the blank were mostly more negative than the measured ones.", "threshold_shift_of_all_cells_V": {"mean": -1.093, "standard_error": 0.077, "cells": 128, "mean_from_the_stack_with_no_layer": -0.828}, "r2SCAN": {"vacuum_step_hafnia_less_silica_eV": -1.338, "slab_gap_eV": 3.625, "highest_filled_state_shares": {"O": 0.94, "Si": 0.03, "Hf": 0.01, "Ba": 0.01, "Ca": 0.01}, "lowest_empty_state_shares": {"O": 0.4, "Si": 0.0, "Hf": 0.6, "Ba": 0.0, "Ca": 0.0}, "threshold_shift_V": 0.422, "largest_force_left_eV_per_angstrom": 1.621, "dopants": {"Ba": {"effective_coordination_number": 4.66, "oxygen_bond_angstrom": 2.653, "share_of_its_oxygens_on_Si": 0.69, "share_of_its_oxygens_on_Hf": 0.44}, "Ca": {"effective_coordination_number": 5.27, "oxygen_bond_angstrom": 2.365, "share_of_its_oxygens_on_Si": 0.52, "share_of_its_oxygens_on_Hf": 0.52}}, "Si_O_Si_bridges": 42, "oxygens_on_one_Si": 12, "O_O_bonds": 0}, "structure_from_the_learned_potentials": {"cell_angstrom": [10.5, 10.5, 30.0], "elements": "O O O O O O O O O O Si O O Si O Si O Si Si Si O O Si O Si Si O O O O O O O O O Si Si Si Si O O O O Si Si Si Si O O O O O O Si O Si Si Si O Si Si O O O Si O O O O O O O O O Hf O O Hf O O O O Hf Hf O Hf Hf O O O O O O O Hf Hf Hf O O O Hf O O O O Hf O O O O O Hf Hf O O O O Hf O O O Hf Hf O O Hf Hf O O O Hf O Hf O O Hf Hf O Hf O Hf O O O O O O Ba Ba Ca O O Ca Ba Ba O Ca O O Ca", "tags": "1111110101100110011011001100011111101000000011001010110101000101010000002122121222221111211211111221122111122212122222112121221122222111112122111111111111111111", "positions_angstrom": [[0.476, 4.459, 13.636], [9.572, 2.049, 17.387], [9.161, 9.992, 11.013], [1.157, 0.49, 10.487], [9.85, 5.076, 11.368], [8.821, 3.032, 13.668], [4.453, 9.65, 7.112], [3.569, 2.56, 14.271], [8.537, 1.467, 6.663], [8.196, 7.07, 10.729], [3.453, 5.619, 11.996], [7.376, 3.233, 5.35], [0.946, 4.693, 7.352], [3.91, 2.713, 12.734], [5.726, 0.018, 10.86], [6.876, 3.673, 9.273], [5.668, 2.308, 6.875], [5.805, 0.46, 12.433], [1.458, 2.122, 10.764], [7.638, 4.477, 6.391], [7.576, 4.582, 10.381], [6.966, 2.127, 9.797], [7.037, 1.801, 6.135], [3.736, 7.984, 9.17], [10.402, 2.876, 13.499], [10.279, 10.27, 9.908], [4.227, 7.091, 6.764], [0.634, 2.072, 6.943], [2.06, 8.692, 7.245], [0.355, 6.961, 12.973], [1.931, 5.199, 11.586], [4.094, 5.843, 10.543], [7.404, 0.517, 12.8], [0.354, 2.509, 11.901], [3.534, 6.754, 13.089], [10.15, 5.696, 7.375], [1.764, 7.538, 16.332], [1.544, 3.213, 7.681], [5.978, 0.838, 9.522], [6.539, 0.26, 5.758], [0.088, 8.867, 9.077], [5.784, 6.479, 8.74], [7.687, 3.846, 7.889], [4.573, 2.698, 8.001], [7.088, 7.274, 11.948], [4.873, 7.08, 9.929], [0.469, 8.68, 7.495], [9.09, 5.178, 6.25], [4.757, 10.22, 13.351], [5.279, 3.87, 8.915], [9.818, 9.941, 13.53], [10.352, 9.984, 6.72], [2.903, 2.221, 11.533], [8.58, 9.878, 12.554], [9.738, 0.863, 8.85], [0.559, 5.512, 12.369], [5.798, 6.813, 7.133], [8.835, 5.686, 10.306], [4.536, 1.378, 8.957], [9.944, 0.983, 7.249], [3.575, 8.362, 7.582], [6.913, 5.983, 12.864], [6.461, 5.6, 6.304], [0.596, 2.07, 14.703], [6.073, 9.755, 6.974], [5.423, 2.096, 12.416], [9.519, 5.755, 8.869], [6.605, 8.215, 6.823], [3.15, 3.108, 7.34], [6.627, 10.364, 8.39], [1.504, 2.949, 9.269], [10.481, 7.232, 6.978], [4.638, 1.369, 22.833], [1.182, 5.188, 18.833], [1.136, 8.09, 24.222], [1.134, 9.344, 22.639], [6.617, 4.916, 16.786], [6.385, 5.506, 23.122], [7.796, 2.628, 19.269], [1.138, 6.619, 22.835], [6.384, 4.131, 24.592], [8.132, 9.346, 22.639], [9.886, 5.507, 23.122], [4.638, 2.838, 24.224], [6.159, 8.167, 20.091], [1.081, 3.932, 20.515], [9.88, 1.35, 19.228], [0.769, 7.593, 19.63], [8.135, 6.622, 22.832], [8.131, 0.005, 18.888], [2.845, 2.894, 20.665], [1.139, 4.093, 22.642], [0.141, 7.51, 16.883], [6.403, 0.12, 20.946], [4.501, 4.153, 20.498], [1.27, 9.312, 20.483], [2.894, 1.527, 19.122], [2.888, 1.691, 24.65], [2.885, 4.132, 24.6], [9.918, 5.282, 20.975], [8.302, 4.058, 20.608], [9.881, 1.692, 24.649], [2.888, 6.942, 24.65], [4.98, 2.525, 19.47], [6.637, 1.902, 16.993], [8.013, 3.653, 17.277], [8.369, 5.046, 18.857], [6.385, 9.382, 24.598], [8.136, 1.374, 22.824], [4.636, 6.621, 22.831], [2.899, 0.117, 20.97], [9.883, 0.256, 23.123], [6.374, 1.226, 18.772], [6.384, 6.94, 24.649], [9.886, 6.942, 24.648], [4.642, 9.345, 22.637], [4.633, 4.094, 22.641], [2.885, 0.256, 23.122], [2.764, 5.354, 21.029], [6.415, 4.956, 20.916], [1.135, 1.369, 22.839], [4.688, 9.437, 20.498], [4.637, 8.09, 24.222], [9.871, 10.203, 20.888], [2.886, 9.383, 24.591], [8.136, 2.84, 24.218], [2.67, 6.579, 19.273], [1.047, 2.577, 19.002], [8.136, 4.098, 22.636], [6.39, 1.689, 24.647], [8.135, 8.091, 24.223], [9.884, 4.134, 24.594], [6.388, 0.254, 23.122], [2.958, 2.11, 17.297], [3.128, 8.151, 20.427], [9.981, 6.376, 18.467], [7.981, 9.163, 20.365], [1.134, 0.097, 18.946], [1.136, 2.842, 24.226], [4.596, 0.025, 18.764], [2.887, 5.504, 23.127], [9.881, 9.383, 24.594], [8.588, 7.666, 19.192], [2.868, 7.543, 17.542], [9.86, 2.681, 20.797], [4.376, 5.493, 19.001], [4.272, 4.308, 12.563], [2.114, 8.916, 12.872], [4.318, 5.187, 15.237], [6.496, 6.33, 18.748], [1.868, 6.076, 15.641], [5.752, 7.753, 11.092], [1.01, 3.295, 16.685], [10.16, 10.44, 15.862], [4.205, 0.575, 15.728], [7.693, 8.524, 12.769], [10.07, 6.126, 14.983], [9.654, 4.834, 16.766], [1.919, 8.891, 15.457], [7.139, 3.777, 12.591]]}, "structure_after_r2SCAN": {"cell_angstrom": [10.5, 10.5, 30.0], "elements": "O O O O O O O O O O Si O O Si O Si O Si Si Si O O Si O Si Si O O O O O O O O O Si Si Si Si O O O O Si Si Si Si O O O O O O Si O Si Si Si O Si Si O O O Si O O O O O O O O O Hf O O Hf O O O O Hf Hf O Hf Hf O O O O O O O Hf Hf Hf O O O Hf O O O O Hf O O O O O Hf Hf O O O O Hf O O O Hf Hf O O Hf Hf O O O Hf O Hf O O Hf Hf O Hf O Hf O O O O O O Ba Ba Ca O O Ca Ba Ba O Ca O O Ca", "tags": "1111110101100110011011001100011111101000000011001010110101000101010000002122121222221111211211111221122111122212122222112121221122222111112122111111111111111111", "positions_angstrom": [[0.182, 4.667, 13.688], [9.093, 3.631, 16.886], [9.175, 9.996, 11.077], [1.134, 0.514, 10.499], [9.913, 5.076, 11.331], [8.887, 2.692, 13.647], [4.453, 9.65, 7.112], [3.475, 2.886, 13.954], [8.537, 1.467, 6.663], [8.137, 7.035, 10.625], [3.509, 5.5, 11.955], [7.376, 3.233, 5.35], [0.946, 4.693, 7.352], [4.003, 2.789, 12.499], [5.704, -0.034, 10.846], [6.876, 3.673, 9.273], [5.668, 2.308, 6.875], [5.706, 0.395, 12.444], [1.505, 2.141, 10.743], [7.638, 4.477, 6.391], [7.622, 4.532, 10.388], [6.961, 2.122, 9.798], [7.037, 1.801, 6.135], [3.736, 7.984, 9.17], [10.448, 3.01, 13.453], [10.266, 10.268, 9.924], [4.227, 7.091, 6.764], [0.634, 2.072, 6.943], [2.06, 8.692, 7.245], [0.522, 7.124, 12.566], [1.991, 4.938, 11.854], [3.774, 5.894, 10.407], [7.287, 0.344, 12.871], [0.493, 2.593, 11.928], [3.663, 6.584, 13.088], [10.15, 5.696, 7.375], [1.413, 8.546, 15.8], [1.544, 3.213, 7.681], [5.978, 0.838, 9.522], [6.539, 0.26, 5.758], [0.088, 8.867, 9.077], [5.784, 6.479, 8.74], [7.687, 3.846, 7.889], [4.573, 2.698, 8.001], [7.063, 7.119, 11.882], [4.789, 6.987, 9.892], [0.469, 8.68, 7.495], [9.09, 5.178, 6.25], [4.579, 10.238, 13.329], [5.279, 3.87, 8.915], [9.511, 9.749, 13.728], [10.352, 9.984, 6.72], [3.02, 2.151, 11.349], [8.474, 9.76, 12.552], [9.738, 0.863, 8.85], [0.587, 5.567, 12.359], [5.798, 6.813, 7.133], [8.857, 5.651, 10.303], [4.536, 1.378, 8.957], [9.944, 0.983, 7.249], [3.575, 8.362, 7.582], [7.094, 5.832, 12.79], [6.461, 5.6, 6.304], [0.743, 2.388, 14.716], [6.073, 9.755, 6.974], [5.465, 2.033, 12.388], [9.519, 5.755, 8.869], [6.605, 8.215, 6.823], [3.15, 3.108, 7.34], [6.627, 10.364, 8.39], [1.504, 2.949, 9.269], [10.481, 7.232, 6.978], [4.176, 3.011, 22.345], [0.705, 6.809, 18.411], [0.674, 9.732, 23.735], [0.671, 10.986, 22.151], [6.141, 6.524, 16.487], [5.922, 7.147, 22.634], [7.302, 4.245, 18.809], [0.676, 8.26, 22.347], [5.922, 5.773, 24.104], [7.67, 10.988, 22.152], [9.423, 7.149, 22.634], [4.175, 4.48, 23.736], [5.712, 9.823, 19.598], [0.618, 5.549, 20.036], [9.45, 2.978, 18.702], [0.321, 9.236, 19.142], [7.673, 8.263, 22.344], [7.622, 1.633, 18.328], [2.392, 4.541, 20.172], [0.677, 5.735, 22.155], [-0.174, 8.896, 16.369], [5.946, 1.766, 20.457], [4.056, 5.775, 20.019], [0.826, 10.958, 19.972], [2.489, 3.205, 18.61], [2.425, 3.333, 24.162], [2.423, 5.774, 24.113], [9.455, 6.912, 20.519], [7.839, 5.682, 20.132], [9.419, 3.334, 24.162], [2.425, 8.584, 24.162], [4.511, 4.154, 18.95], [6.179, 3.67, 16.434], [7.609, 5.312, 16.844], [7.956, 6.688, 18.417], [5.923, 11.024, 24.11], [7.674, 3.016, 22.336], [4.174, 8.263, 22.343], [2.441, 1.78, 20.467], [9.421, 1.898, 22.635], [5.9, 2.9, 18.162], [5.922, 8.582, 24.161], [9.423, 8.584, 24.16], [4.18, 10.987, 22.15], [4.171, 5.735, 22.153], [2.423, 1.898, 22.634], [2.322, 6.988, 20.563], [5.957, 6.592, 20.435], [0.672, 3.011, 22.351], [4.246, 11.1, 20.002], [4.175, 9.732, 23.734], [9.408, 11.854, 20.362], [2.424, 11.025, 24.103], [7.673, 4.482, 23.731], [2.215, 8.187, 18.827], [0.613, 4.176, 18.503], [7.674, 5.74, 22.149], [5.928, 3.331, 24.159], [7.673, 9.732, 23.736], [9.422, 5.776, 24.106], [5.926, 1.895, 22.634], [2.603, 3.788, 16.791], [2.682, 9.819, 19.887], [9.545, 7.988, 17.99], [7.514, 10.83, 19.839], [0.693, 1.68, 18.385], [0.673, 4.484, 23.739], [4.133, 1.647, 18.245], [2.424, 7.146, 22.639], [9.418, 11.025, 24.107], [8.156, 9.365, 18.62], [2.463, 8.958, 17.006], [9.405, 4.313, 20.275], [3.914, 7.076, 18.532], [4.572, 4.267, 12.116], [2.612, 8.874, 12.374], [3.985, 5.284, 15.483], [6.028, 7.966, 18.244], [1.409, 6.96, 15.445], [5.652, 7.546, 11.132], [0.531, 4.825, 16.105], [9.351, 11.465, 15.57], [3.006, 1.101, 15.536], [7.645, 8.364, 12.714], [9.577, 7.6, 14.296], [9.142, 6.406, 16.221], [1.702, 9.612, 14.62], [7.217, 3.634, 12.61]]}, "run_times": ["melt and quench of 2 cells with the learned potential PET-MAD, 64 runs (160 atoms): 1,966 to 6,242 s each on 4 vCPUs (AMD EPYC, Intel Xeon).", "r²SCAN relaxation, 128 runs (160 atoms): 118 to 1,112 s each on 16 vCPUs (AMD EPYC, Intel Xeon).", "HSE06 single point, 4 runs (160 atoms): 519 to 1,405 s each on 16 vCPUs (AMD EPYC, Intel Xeon)."]}